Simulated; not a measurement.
{"formula": "Cr2Ta2O11", "space_group": "R-3m", "property": "point defect", "of": {"defect": "O vacancy", "site": ["O", "18h", 0.1645, 0.8355, 0.5957]}, "method": {"name": "r²SCAN+rVV10 supercell at one k-point, searched from several starting structures in PBEsol, corrected for its size, and set against HSE06's band edges", "program": "VASP 6.6.1, with our DFT code for the band edges and the permittivity, and pydefect 0.10.1 for the correction", "known_error": "Seven anion vacancies' levels were 0.6 eV from measured ones on average; formation energies were 0.5 eV off for Schottky and Frenkel pairs, nearly all in halides, and a like calculation of neutral oxygen vacancies was 0.8 eV off."}, "notes": ["Only the nearest neighbours are listed, so longer bonds may be left out. In such a compound of Cr and Ta, HSE06's gap may be too wide as well as too narrow, and the levels' depths err with it. The edges' error also passes into the formation energies of charged states, and of those with a shallow or localised carrier.", "The remaining notes are on the crystal's structure and ground state.", "The gap in r²SCAN+rVV10 is typically 20 to 30% too narrow, by our tests."], "caution": "Some of these results are doubtful; see the notes after them.", "values": {"host_band_gap_eV": 3.17, "stable_charges": [2, 1, 0], "further_charges_may_be_stable": true, "transition_levels": [{"charges": "+2/+1", "above_valence_band_eV": 1.9, "below_conduction_band_eV": 1.27, "kind": "electron localised at the defect"}, {"charges": "+1/0", "above_valence_band_eV": null, "below_conduction_band_eV": null}], "formation_energy_with_fermi_level_at_valence_band_top_eV": {"+2": null, "+1": null, "0": null}, "formation_energy_with_fermi_level_in_mid_gap_eV": null, "growth_for_these_energies": {"chemical_potentials_from_elements_at_0_K_eV": {"O": -0.13}, "in_equilibrium_with": ["solid Ta₂O₅ (structure by analogy)", "solid CrO₂ from the Materials Project"]}, "unpaired_electrons": {"+2": 0, "+1": 1}}, "structure": {"cell": {"a": 5.527, "c": 23.794}, "sites": [["Cr", "6c", 0, 0, 0.3815], ["Ta", "6c", 0, 0, 0.1236], ["O", "6c", 0, 0, 0.3157], ["O", "9d", 0.5, 0, 0.5], ["O", "18h", 0.1645, 0.8355, 0.5957]], "relaxed_in": "r²SCAN+rVV10", "starting_structure": "a calculated one from the Open Quantum Materials Database"}, "ground_state": {"method": "r²SCAN+rVV10", "program": "our DFT code", "energy_above_hull_meV_per_atom": 0, "magnetic_order": "none"}, "notes_on_the_results": {"notes": ["Charges from +2 to 0 were calculated, in a supercell of 60 atoms whose images lie 10.2 Å apart. There, at one mean-value k-point, away from Γ, VASP relaxed eight defect structures with PBEsol, and then, with r²SCAN+rVV10, the best at each charge that the defect held. A relaxation stops, often at its first step in the second functional, once it is predicted to gain under 4 meV more in the first or 8 meV in the second, and that gain is counted. One that runs out of steps may have up to 50 meV left. The size correction (after Kumagai and Oba) uses a static permittivity taken as 9 to 74 by axis. In our DFT code's perturbation theory with r²SCAN a polar vibration is too near zero in frequency to fix the permittivity, and that vibration is taken as real and very soft. Of three sites it is on the one that is lowest at a charge of +2, by 0.36 and 1.85 eV in PBEsol. Its other charges were started only there, and on another site its levels may differ.", "Aligned by the mean electrostatic potential, HSE06's valence-band top lies 0.62 eV below r²SCAN+rVV10's, and its conduction-band bottom 0.37 eV above r²SCAN+rVV10's, whose gap is 2.18 eV with the supercell's settings. These values leave out spin–orbit coupling, which narrows the ground state's gap by 0.07 eV. Unless it is said below, a deep level stays put while those edges move, so its depth changes by that edge's shift.", "At the level (+2/+1) the electron is localised on a single Cr (one with 4 O neighbours). Its energy is taken from the orbital that it fills, in the distorted cell with that orbital empty, since r²SCAN would spread it out, and moves with the conduction-band bottom from r²SCAN to HSE06. The level (+1/0) isn't given: a further electron may well be held like the one before it, but this method can't show how deeply. It isn't known whether the defect can turn negative.", "At a charge of +2, one Cr atom nearby moves 1.0 Å away from the site, and then has 4 O at 1.57 to 1.78 Å. At a charge of +1 the defect has the localised electron. 63% of its orbital is on one Cr, with 15% in all on two O nearby. The Cr's 4 bonds to O, of 1.61 to 1.72 Å, lengthen by between 0.02 and 0.06 Å.", "By these energies the crystal can't form from O₂ at 1000 K and 1 bar (−1.10 eV for O), so the growth that needs the least of that gas is taken, whether or not it is the best.", "At a charge of +1 the defect can capture a hole from the valence-band top, which frees 1.90 eV. Its luminescence isn't settled, since the defect has no clear centre, which the size correction needs for a change of charge with the atoms held, so these numbers are only for information. The atoms then move, by 2.2 amu^½ Å in mass-weighted distance, and give 0.91 eV to phonons, so the emission peaks at 0.99 eV. Of that relaxation, 0.46 eV is the correction for the cell's size, mostly for the ions' polarisation beyond it. The motion and its forces are only those within the cell. By the forces that set off that motion, the phonons' mean energy is 85 meV, and so the Huang–Rhys factor is 11. That makes the band 0.65 eV wide at half its height in the cold, and 0.68 eV at 300 K. The two states' parabolas cross 0.27 eV up, which is the classical barrier to capture without light. Any error in HSE06's gap passes into these energies. Stiff modes rule the phonons' mean energy, so the Huang–Rhys factor is a lower bound. In our tests in GaN, this method's emission peaks were 0.15 to 0.9 eV too low.", "Where this defect's charge is +2, an atom has left its site, or a carrier lies some way off, so the defect has no clear centre. The size correction's point charge is then put at whichever of several places, among the defect's parts, makes the correction largest. One point charge describes so extended a defect only roughly, so that energy and its levels are less sure.", "Whether the perfect crystal traps an electron as deeply isn't known.", "With the Fermi level near enough to the valence-band top its energy is below zero, so it would form until it had pushed the Fermi level back.", "At one or more charges, the potentials at the distant atoms, on which the correction for the supercell's size is aligned, disagree among themselves. So that correction is unusually uncertain there, and the values that it's likeliest to spoil aren't given."]}, "run_times": {"this_property": ["Our DFT code, r²SCAN single point, 2 runs (15 atoms): 7 s (49 k-points) and 8 s (196 k-points) on 4 vCPUs (AMD EPYC).", "Our DFT code, r²SCAN single point with band energies, 3 runs (15 atoms): from 8 s (49 k-points, bands at 35 k-points) to 9 s (49 k-points, bands at 4 k-points) on 4 vCPUs, summing to 25 s.", "Our DFT code, HSE06 single point with band energies (15 atoms, 49 k-points, bands at 1 k-point): 31 s on 16 vCPUs (AMD EPYC).", "Our DFT code, r²SCAN DFPT Γ-point phonons, permittivity and Born charges with their ground state (15 atoms, 108 k-points, further k-points of its own for the field's response): 26 s on 16 vCPUs (AMD EPYC).", "pydefect, finite-size charge corrections, 11 runs: 2 to 4 s each on 4 vCPUs, summing to 32 s.", "Its runs, timed or not, include those on the perfect crystal, and any on an element, but not those behind its hull of competing phases."]}}